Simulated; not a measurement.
{"property": "capture of carriers at a defect's level", "host": "monoclinic HfO₂", "formula": "HfO2", "space_group": "P2_1/c", "defect": "Tc on a site of Hf", "symbol": "Tc_Hf", "level": "(-2/-3)", "series": ["Capture at the levels of Tc_Hf in monoclinic HfO₂", "Capture at the (-2/-3) level of Tc_Hf in monoclinic HfO₂, alone and with a neighbouring defect", "Capture at the (-2/-3) level of defects on a site of Hf in monoclinic HfO₂", "Capture at the (-2/-3) level of Tc on a cation's site, in several hosts"], "method": "Every value is calculated by DFT, and not measured, in our plane-wave PAW DFT code. Each is under its method's name: the screened hybrid HSE06; DD-r²SCAN, which is r²SCAN with a share of 1/ε∞ = 0.22 of unscreened exact exchange; the middle-range hybrid HISS; or plain r²SCAN, whose gap is too narrow. The cell has 144 sites, on r²SCAN's lattice, with one mean-value k-point and smooth cutoffs centred on 510 eV (HSE06 and HISS) and 540 eV (DD-r²SCAN and r²SCAN). Each charge's start came from a search of many sites, shapes and spins in r²SCAN and HSE06. HSE06 relaxed those starts. To find two states that a downhill path joins, one charge's structure is then given the other charge and relaxed. Each method relaxed both states at those spins, and followed each along the line through the minima, with closed shells kept unpolarised. Lower electronic states were searched for at both minima's structures, and not at the other points. The points take a looser SCF tolerance than the default, which moved a test's energy by under 0.2 meV. Where the carrier leaves its orbital on the defect, the difference of the two curves is extended as a straight line. Levels have Kumagai and Oba's correction (Phys. Rev. B 89, 195205), and count from that method's own band edges. The ions beyond the cell are added, as a second vibration that a point charge displaces, to the relaxation energies, Huang–Rhys factors, light, barriers and cross-sections. Cross-sections follow Alkauskas, Yan and Van de Walle (Phys. Rev. B 90, 075202), on each method's anharmonic curves. All take HSE06's electron–phonon coupling with the bands within 26 meV of the edge, uncorrected for the cell's charge, and a point charge's Sommerfeld factor at HSE06's harmonic mean mass. That analysis is by our own code. There is no spin–orbit coupling, dispersion term, vibrational entropy or narrowing of the gap by vibrations.", "lab_check": {"result": "This kind missed most of the marks that were set before it was compared with measurements. Only its levels passed. The figures are HSE06's, mostly for Si, Ge and GaN, and no gate oxide or silicon nitride was checked.", "levels": "Passed in HSE06 and DD-r²SCAN, and missed in the other two. 55 of 57 were found, and missed by 0.13 eV on average (10% of the gap), and by up to 0.67. DD-r²SCAN's missed by 0.13, HISS's by 0.18 and r²SCAN's by 0.28. Differences within a host missed by 0.14 eV, which is 90% of their mean size, though those over 0.2 eV had the right sign in 93% of pairs. The only three in oxides (Ga₂O₃ and ZnO) were all about 0.4 eV too shallow (34 to 71% of their depth). HSE06's gaps of GaN and AlN are 8% too narrow, and the other hybrids' 5 to 16% too wide. Oxides' gaps may be further off.", "relaxation_energies": "Missed. 20 were too large by 0.17 eV on average (53% of the measured mean), as an offset and not a factor, and the other hybrids' were larger still. In GaN about 0.07 eV of that comes from how the measured ones are defined. Changes within a host were good to 28%, and those over 0.1 eV had the right sign in 96% of pairs. Ten phonon energies were 37% too low, largely as they leave out the ions beyond the cell.", "light": "Missed. All 16 energies were too low, by 0.45 eV on average (17%; DD-r²SCAN's missed by 12% and HISS's by 11%) and by up to 1.3 in ZnO, though changes over 0.2 eV within a host all had the right sign. Ten widths in GaN were within 11% on average, but their order was unreliable.", "cross_sections": "Missed badly. 30 of 44 got a value. The 16 that release under three times their relaxation energy were off by a median factor of 10, and by up to 10⁵. The other 14 were off by a median factor of about 6,000, and by up to 10¹⁰ or more, nearly all too low, as were all 7 at attractive centres.", "barriers": "Missed. The cross-sections' own had a value for only 11, which missed by 0.02 eV on average, or as much as their size. Of the 16 classical barriers on the curves, 8 were under 0.1 eV, and the rest were 0.12 to 2.3 eV. So a high barrier or a small cross-section here doesn't show that the real capture is slow."}, "known_error": "A random sample, of 69 levels of 25 defects, was repeated in HSE06 in a cell about twice as large, at one k-point. In gaps over 2 eV the levels moved by 0.3% of the gap on average, the relaxation energies by 1.5% of their mean and the barriers by 5% of theirs. In narrower gaps those were 1.3%, 7% and 27%, the last mostly in a few cases. Cross-sections typically moved under twofold, but at worst by over 10⁵ (in Ge). By the later, fuller set of those repeats, about one in nine distances between the minima, and one in seven Huang–Rhys factors, moved by 10% or more. Searching 26 crossings in all coordinates changed their barriers by about 20% of their mean, and lowered 5 by over 0.1 eV. In a small cell, VASP's HSE06 repeated 172 sums of the two relaxation energies to 0.3% of their mean in the wider gaps, and to 0.5% in the narrower. In one more it ended in another electronic state, and was 55% higher. A barrier that rests on an extended curve is rough. Searching 47 defects again, with three times the random moves, found a state that was over 0.1 eV lower at 5 of their 154 stable charges (3%), all in oxides.", "definitions": "Q is the mass-weighted distance along the straight line from the higher charge's minimum (x = 0) to the lower's (x = 1). A charge's relaxation energy is its energy at the other's structure above its own minimum. Its phonon energy is from the cell's curvature along Q about that minimum, and its Huang–Rhys factor counts the phonons in its relaxation. A barrier on the curves is the least classical energy at which the two states meet, with the carrier at its band's edge. Tunnelling or a crossing off the line can make a real activation energy far lower, and a repulsive centre's field adds to it. Marcus's is (released − λ)²/4λ, for the mean relaxation energy λ, where the two are within twofold. A capture is inverted if it releases more than the final charge's relaxation energy. Light's energies are vertical ones, between the level and that band's edge. They're given where they lie in the gap and both charges keep the carrier on the defect, and don't show that it glows. A width is at half height, for a Gaussian. It takes one vibration along the line for all those in the cell, and so is narrower than they would give wherever soft and stiff ones both take part. A cross-section is for direct capture by many phonons alone, into one final structure, and is the coefficient over √(3kT/m), with the density-of-states mass. It leaves out capture through excited or hydrogen-like states, other vibrations, Auger capture and light, so a real one can be far larger. The carrier is taken to be in its band, though many oxides trap holes by themselves. A host's atom between the sites, with an empty site beside it, has sometimes just swung aside by about 1 Å, with its bonds whole. A small v is a vacancy.", "notes_with_values_in_HSE06_unless_they_name_another_method": ["In this host HSE06 traps a hole with no defect, about 0.11 eV from its band's edge. So a defect binds one only by as much as its level is deeper than that.", "Some of these results are doubtful; see the notes after them."], "band_gap_eV": {"HSE06": 5.72, "DD-r²SCAN": 6.58, "HISS": 6.58, "r²SCAN": 4.59}, "level_above_valence_band_eV": {"HSE06": 5.34, "DD-r²SCAN": 6.0, "HISS": 6.41, "r²SCAN": 4.37}, "distance_between_the_minima_u½Å": {"HSE06": 6.86, "DD-r²SCAN": 6.95, "HISS": 6.78, "r²SCAN": 6.87}, "longest_move_of_an_atom_Å": {"HSE06": 0.81, "DD-r²SCAN": 0.81, "HISS": 0.8, "r²SCAN": 0.81}, "part_of_each_relaxation_energy_from_ions_beyond_the_cell_eV": 0.28, "states": [{"charge": -2, "net_spin_μB": 1, "structure_in_HSE06": "One Tc lies on a 7-fold site of Hf, with 7 O at 2.07 to 2.66 Å.", "relaxation_energy_eV": {"HSE06": 1.44, "DD-r²SCAN": 1.59, "HISS": 1.72, "r²SCAN": 1.26}, "phonon_energy_meV": {"HSE06": 22, "DD-r²SCAN": 23, "HISS": 23, "r²SCAN": 21}, "Huang_Rhys_factor": {"HSE06": 56.0, "DD-r²SCAN": 61.0, "HISS": 65.0, "r²SCAN": 49.0}}, {"charge": -3, "net_spin_μB": 0, "structure_in_HSE06": "One Tc lies 0.62 Å from a 7-fold site of Hf, with 5 O at 2.08 to 2.23 Å and 1 Hf at 2.61 Å. Of the host's other atoms, these have drawn together: Hf–O from 3.74 to 2.85 Å.", "relaxation_energy_eV": {"HSE06": 1.34, "DD-r²SCAN": 1.36, "HISS": 1.32, "r²SCAN": 1.21}, "phonon_energy_meV": {"HSE06": 24, "DD-r²SCAN": 24, "HISS": 23, "r²SCAN": 24}, "Huang_Rhys_factor": {"HSE06": 47.0, "DD-r²SCAN": 48.0, "HISS": 48.0, "r²SCAN": 42.0}}], "electron_capture": {"reaction": "Tc_Hf(-2) + e⁻ → Tc_Hf(-3)", "centre": "repulsive", "energy_released_eV": {"HSE06": 0.38, "DD-r²SCAN": 0.58, "HISS": 0.16, "r²SCAN": 0.22}, "Marcus's_barrier_eV": {"HSE06": 0.18, "DD-r²SCAN": 0.14, "HISS": 0.3, "r²SCAN": 0.21}, "absorbed_light_that_frees_the_carrier_eV": {"HSE06": 1.82, "DD-r²SCAN": 2.16, "HISS": 1.88, "r²SCAN": 1.48}, "no_cross_section": "No usable electron–phonon coupling was obtained."}, "hole_capture": {"reaction": "Tc_Hf(-3) + h⁺ → Tc_Hf(-2)", "centre": "attractive", "energy_released_eV": {"HSE06": 5.34, "DD-r²SCAN": 6.0, "HISS": 6.41, "r²SCAN": 4.37}, "barrier_rests_on_an_extended_curve_in": "HSE06, DD-r²SCAN, HISS and r²SCAN", "barrier_on_the_curves_eV": {"HSE06": "over 2.5", "DD-r²SCAN": "over 2.5", "HISS": "over 2.5", "r²SCAN": "over 2.5"}, "Marcus's_barrier_eV": {"HSE06": "over 2.5", "DD-r²SCAN": "over 2.5", "HISS": "over 2.5", "r²SCAN": 1.98}, "emitted_light_eV": {"HSE06": 3.9, "DD-r²SCAN": 4.42, "HISS": 4.69, "r²SCAN": 3.11}, "no_cross_section": "No usable electron–phonon coupling was obtained."}, "agreement_between_methods": {"the_level_lies": {"in the gap's upper half": "HSE06, DD-r²SCAN, HISS and r²SCAN"}, "the_lower_barrier_on_the_curves_is": {"the electron's": "HSE06, DD-r²SCAN, HISS and r²SCAN"}, "the_electron's_capture_is": {"not inverted": "HSE06, DD-r²SCAN, HISS and r²SCAN"}, "the_hole's_capture_is": {"inverted": "HSE06, DD-r²SCAN, HISS and r²SCAN"}, "range_of_λ_among_the_hybrids_as_percent_of_its_mean": 9}, "atoms_in_HSE06": {"orbital_that_takes_the_carrier": "By Löwdin's projections at x = 0.43 and one k-point, which can make like atoms differ, it has 80% on Tc1 (mostly d), and 1% on the half of the atoms that is furthest from the defect.", "bonds_and_near_distances_that_change_most_Å_from_-2_to_-3": ["Hf2–O1 3.687 → 2.855", "Hf1–Tc1 3.133 → 2.607", "O6–Tc1 2.324 → 2.843", "Hf1–O11 2.268 → 2.560", "Hf1–O8 2.194 → 2.351", "Hf1–O10 2.181 → 2.261"], "columns": "atom | place at x = 0, in Å from the defect's middle | move to x = 1, in Å | moments at x = 0 and 1, in μB | Bader charges likewise", "nearest_atoms": ["Tc1 | 0.00 0.00 0.00 | -0.16 -0.22 -0.35 | 0.86 0.00 | 1.35 0.96", "O1 | -0.77 -0.75 -1.77 | 0.35 0.34 -0.65 | 0.02 0.00 | -1.30 -1.29", "O2 | -1.79 1.06 -0.06 | -0.04 -0.10 0.13 | 0.02 0.00 | -1.30 -1.29", "O3 | -1.16 -1.57 0.93 | 0.01 -0.04 -0.01 | 0.00 0.00 | -1.31 -1.31", "O4 | 1.11 1.59 -1.01 | -0.05 -0.06 0.01 | 0.01 0.00 | -1.37 -1.36", "O5 | 1.71 -1.23 -0.84 | 0.00 -0.01 -0.03 | 0.01 0.00 | -1.38 -1.38", "O6 | 0.67 1.43 1.70 | 0.03 0.05 0.06 | 0.01 0.00 | -1.38 -1.37", "O7 | 1.27 -1.22 2.00 | -0.03 0.03 -0.02 | 0.04 0.00 | -1.38 -1.38", "Hf1 | -2.45 0.38 -1.92 | 0.21 -0.07 0.09 | 0.01 0.00 | 2.76 2.56", "O8 | -4.09 1.50 -0.98 | 0.01 0.00 0.01 | 0.00 0.00 | -1.42 -1.42", "O9 | -0.30 -1.59 -4.31 | 0.10 -0.18 -0.19 | 0.00 0.00 | -1.36 -1.35", "O10 | -3.13 -1.10 -3.36 | 0.02 0.01 -0.01 | 0.00 0.00 | -1.41 -1.42", "Hf2 | 0.86 -0.06 -5.00 | -0.03 -0.02 0.04 | 0.00 0.00 | 2.76 2.76", "O11 | -3.60 1.42 -3.58 | -0.04 0.04 -0.06 | 0.00 0.00 | -1.41 -1.41"]}, "curves_in_HSE06": {"columns": "x | Q in u½Å | the cell's energy in eV above its own minimum, of Tc_Hf(-2) | of Tc_Hf(-3). Brackets mark a point that the curve leaves out, as one charge's electrons are changing their state there or before it, and a dash one that wasn't obtained.", "points": ["-0.77 | -5.25 | 2.626 | (4.156)", "-0.59 | -4.03 | 1.424 | 2.935", "-0.41 | -2.80 | 0.628 | 2.074", "-0.25 | -1.74 | 0.219 | 1.563", "0.00 | 0.00 | 0.000 | 1.057", "0.14 | 0.98 | 0.048 | 0.870", "0.29 | 1.96 | 0.162 | 0.706", "0.43 | 2.94 | 0.305 | 0.542", "0.57 | 3.92 | 0.468 | 0.369", "0.71 | 4.90 | 0.661 | 0.197", "0.86 | 5.88 | (0.870) | 0.058", "1.00 | 6.86 | (1.153) | 0.000", "1.23 | 8.44 | (1.955) | 0.211", "1.38 | 9.45 | (2.774) | 0.629", "1.54 | 10.58 | (4.030) | 1.425", "1.71 | 11.71 | (5.685) | 2.625"]}, "host_crystal": {"primitive_cell_Å": ["5.1136 0.0000 -0.0068", "0.0000 5.1816 0.0000", "-0.8647 0.0000 5.2237"], "supercell_matrix": [[-1, 2, -1], [1, 2, 1], [2, -1, -1]], "nearest_image_Å": 12.4, "means_over_directions_in_r²SCAN": {"optical_permittivity": 4.55, "static_permittivity": 17.6, "mean_longitudinal_optical_phonon_meV": 83}, "masses_of_one_band_and_valley_in_HSE06": {"electron": {"density_of_states": 1.6, "harmonic_mean": 1.3}, "hole": {"density_of_states": 3.1, "harmonic_mean": 2.7}}}, "notes_on_the_results": {"notes_with_values_in_HSE06_unless_they_name_another_method": ["Tc_Hf(-3) is never the lowest charge (a negative U), by at least 0.14 eV: -2 and -5 are equal at 5.19 eV from the valence band's edge.", "At the other charge's structure Tc_Hf(-3) has a lower electronic state than the one whose values are given: by 0.22 eV in HSE06 (net spin 2 μB), 0.30 eV in DD-r²SCAN (net spin 0 μB), 0.38 eV in HISS (net spin 2 μB) and 0.20 eV in r²SCAN (net spin 0 μB).", "In HSE06, DD-r²SCAN, HISS and r²SCAN the carrier changes its orbital on the defect between the minima. The curves keep to one orbital, so barriers beyond that change are less sure.", "In HSE06, DD-r²SCAN, HISS and r²SCAN an atom moves by over 0.6 Å, so one straight vibration describes the change only roughly."]}, "run_times": ["HSE06 relaxation and search for lower electronic states in our DFT code, 3 runs (144 atoms): 60 to 120 s each on one H200.", "HSE06 in our DFT code: both charges' relaxations, the points of both curves, and the searches for lower electronic states (144 atoms): 498 s on one H200.", "HSE06 relaxation of the perfect supercell, and band edges in the primitive cell, in our DFT code (144 atoms): 19 s on one H200.", "HSE06 electron–phonon couplings with the band edges in our DFT code (144 atoms): 74 s on one H200.", "DD-r²SCAN in our DFT code: both charges' relaxations, the points of both curves, and the searches for lower electronic states (144 atoms): 638 s on one H200.", "DD-r²SCAN relaxation of the perfect supercell, and band edges in the primitive cell, in our DFT code (144 atoms): 17 s on one H200.", "HISS in our DFT code: both charges' relaxations, the points of both curves, and the searches for lower electronic states (144 atoms): 1,031 s on one H200.", "HISS relaxation of the perfect supercell, and band edges in the primitive cell, in our DFT code (144 atoms): 49 s on one H200.", "r²SCAN in our DFT code: both charges' relaxations, the points of both curves, and the searches for lower electronic states (144 atoms): 2,068 s on 32 vCPUs (AMD EPYC).", "r²SCAN relaxation of the perfect supercell, and band edges in the primitive cell, in our DFT code (144 atoms): 20 s on 32 vCPUs (AMD EPYC)."]}